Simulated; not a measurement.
{"formula": "LiPuOTe", "space_group": "P4/nmm", "property": "relaxed structure and formation energy", "method": {"name": "r²SCAN", "program": "dft", "known_error": "On compounds of Pa to Cm in our tests, with or without rVV10, it missed over 50 measured formation enthalpies by 0.07 to 0.08 eV per atom and 147 volumes by 2.2% on average. Its competing phases and elements may have used any of our builds."}, "notes": ["A learned potential took the relaxation's first steps, and DFT finished it. No distortion of lower symmetry was looked for, except any that an order of spins or orbitals brings, so the crystal may be unstable against one.", "The values with spin–orbit coupling rest on a further run, with no atom moved and the spins started along c. All the others leave it out. With Pa to Cm we haven't tested the coupling's effect on the formation energy against measurement, and it can differ much between functionals and between programs.", "In our tests the cohesive energies of Th to Cm missed by up to 1 eV per atom.", "The density takes Pu's mass number as 244.", "Our list of phases has no other structure of this formula, so none was compared.", "A partly filled 5f shell has several states in r²SCAN, and a calculation can end in one that is up to 0.1 eV per atom above the lowest, with another gap and another ranking of the magnetic orders.", "The moments on plutonium are the spins alone, without the orbital moment, which opposes the spin and is usually as large or larger. The real moments on plutonium, and their order, may be quite different, or they may vanish. With five 5f electrons plutonium's real moment is about 1 μB at most, and with six it is zero, so a larger spin here doesn't mean a larger real moment.", "Plutonium has no stable isotope, so this crystal is radioactive.", "r²SCAN can choose the wrong magnetic order, or give one to a crystal that really has none."], "caution": "Some of these results are doubtful; see the notes after them.", "structure": {"origin_choice": 2, "cell": {"a": 4.123, "c": 9.617}, "sites": [["Li", "2a", 0.75, 0.25, 0], ["Pu", "2c", 0.25, 0.25, 0.3808], ["O", "2b", 0.75, 0.25, 0.5], ["Te", "2c", 0.25, 0.25, 0.8133]], "relaxed_in": "r²SCAN", "before_relaxation": {"source": "a calculated one from the Alexandria database", "space_group": "P4/nmm", "origin_choice": 2, "cell": {"a": 4.103, "c": 9.558}, "sites": [["Li", "2a", 0.75, 0.25, 0], ["Pu", "2c", 0.25, 0.25, 0.3842], ["O", "2b", 0.75, 0.25, 0.5], ["Te", "2c", 0.25, 0.25, 0.8101]]}}, "values": {"formation_energy_eV_per_atom": -2.242, "energy_above_hull_meV_per_atom": 31, "cohesive_energy_eV_per_atom": 4.72, "band_gap_eV": 0.13, "density_g_per_cm3": 8.02, "volume_Å3_per_atom": 20.44, "magnetic_order": "ferromagnetic", "kind_of_order_is_decided_in_this_method": false, "net_moment_μB_per_formula_unit": 5.0, "formation_energy_with_spin_orbit_eV_per_atom": -2.224, "band_gap_with_spin_orbit_eV": 0.1, "dimensions_of_bonding": 3, "is_polar": false, "nearest_neighbours_Å": {"Pu–O": 2.36, "Li–Te": 2.73}, "neighbours": {"Li": "4 Te at 2.73 Å [LiTe₄ tetrahedron, angles 98 to 116°]", "Pu": "4 O at 2.36 Å and 4 Te at 3.46 Å [PuO₄Te₄ square antiprism]", "O": "4 Pu at 2.36 Å", "Te": "4 Li at 2.73 Å and 4 Pu at 3.46 Å"}, "shortest_distances_of_other_pairs_Å": {"Li–Li": 2.92, "Pu–Pu": 3.71}, "lowest_mixture_of_other_formulas": [{"formula": "Pu2O2Te", "space_group": "I4/mmm", "share_of_atoms": 0.625, "formation_energy_eV_per_atom": -2.919, "structure_is_from": "the Materials Project"}, {"formula": "Li2Te", "space_group": "Fm-3m", "share_of_atoms": 0.375, "formation_energy_eV_per_atom": -1.196, "structure_is_from": "the Materials Project"}], "energy_above_that_mixture_meV_per_atom": 31}, "notes_on_the_results": {"notes": ["The hull is built from a list of measured and predicted phases of these elements, in the same method. Most of those were relaxed by a learned potential and then loosely by DFT, which in a few left the potential's cell as it was. Where a further search of such a phase's structure and magnetic order ended lower and lowers the hull, that result counts.", "Through its 4 Te, Li shares edges with 4 Li and 4 Pu, and corners with 4 Li (Li–Te–Li 98°) and 8 Pu. Through its 4 O and 4 Te, Pu shares faces with 4 Pu, edges with 4 Li and 4 Pu, and corners with 8 Li and 4 Pu.", "The formation energy is relative to bcc Li, distorted δ-Pu (not its usual form, antiferromagnetic in r²SCAN, unlike the real metal), O₂ molecules and trigonal Te.", "The magnetic order is undecided, since an order that lay near or below parallel spins in rougher runs has no final run on this structure.", "Whether the band gap is direct is left open, since the calculated cell, of 32 atoms, is nearly 4 copies of a smaller one, whose bands it folds together. r²SCAN puts the filled 5f levels of plutonium too high and the empty ones too low, so the real gap may be much wider than r²SCAN's.", "Spin–orbit coupling changes the gap by at most a third, and on average narrows the direct gaps by under a third of the least one, so the bands are taken not to be inverted by it. Its band edges weren't searched for again with spin–orbit coupling, so its gap with that may be too wide."]}, "run_times": {"relaxation_and_ground_state": ["The learned potential PET-OMat, first guess at the structure, which DFT may not use (8 atoms): 10 s on 4 vCPUs (AMD EPYC).", "r²SCAN single point, 7 runs (spin-polarised): from 35 s (8 atoms, 64 k-points) to 3.0 min (8 atoms, 256 k-points) on 4 vCPUs (Intel Xeon), summing to 12 min.", "r²SCAN single point, 10 runs (spin-polarised): from 22 s (16 atoms, 128 k-points, light settings) to 32 min (32 atoms, 64 k-points, light settings) on 16 vCPUs, summing to 46 min.", "r²SCAN relaxation, 5 runs (spin-polarised): from 48 s (8 atoms, 256 k-points, 8 steps) to 12 min (32 atoms, 45 k-points, 9 steps) on 16 vCPUs, summing to 32 min.", "r²SCAN relaxation, with its SCF unconverged (16 atoms, 60 k-points, spin-polarised): 97 s on 16 vCPUs (Intel Xeon).", "r²SCAN single point with band energies, 4 runs (32 atoms, spin-polarised): from 2.1 min (24 k-points, bands at 19 k-points) to 5.8 min (60 k-points, bands at 68 k-points) on 16 vCPUs (Intel Xeon), summing to 17 min.", "r²SCAN+SOC single point with band energies (32 atoms, 24 k-points, bands at 19 k-points): 26 min on 16 vCPUs (Intel Xeon).", "Together these used 34 vCPU-hours."]}}